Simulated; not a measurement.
{"series": "Sn in place of Ni at the grain boundaries of NiAl (CsCl type)", "what_changes": "the boundary", "about": "These values are gathered from the members' own records, and the series may have further members that aren't given here. A pair of members is compared in the methods that have both. The methods disagree on it if two put it in opposite orders, each by more than any stated margin, and it's otherwise too close to tell if one is within that margin. Signs are counted likewise. A percentage is null where the mean size is within the margin. Agreement between methods doesn't show that they're right.", "quantities": [{"quantity": "segregation energy, in eV: the guest's lowest form at the boundary less its lowest in the bulk, so negative where it's bound", "methods_and_checks": ["r²SCAN relaxations, from a learned potential's search, with the other methods as single points on those structures, scaled to their own lattices. They're at 0 K, with one guest in a small periodic cell. A guest is kept to its named sort of site, in the bulk too, though it may prefer another. In our tests on 6 cases in conducting compounds, twice the area moved the lowest segregation energy by 0.03 eV on average (3% of the mean size, and at most 0.05 eV), and the change in the work of separation by 0.02 eV on average (2% of the mean size, and at most 0.03 eV). Harder searches on other potentials found a form over 0.05 eV lower, in the bulk or at the boundary, in 1 of 20 random cases, and on the faces in 1 of 20. The wider cells were of NiAl, RuAl and TiN, the searches were in those, ZrN and TaN, and neither had a silicide or an antisite. Too few measurements could be compared to pass or fail our segregation energies in conducting compounds. Against the only one, a loosely measured free energy in NiAl, r²SCAN bound the guest too strongly, by 438% of the measured size."], "members": [{"member": "Σ3 (112)[1-10] symmetric tilt boundary", "r²SCAN": -0.76, "PBEsol": -0.73, "RPBE": -0.67}, {"member": "Σ3 (111)[1-10] symmetric tilt boundary", "r²SCAN": -1.37, "PBEsol": -1.28, "RPBE": -1.23}, {"member": "Σ9 (221)[1-10] symmetric tilt boundary", "r²SCAN": -1.95, "PBEsol": -1.79, "RPBE": -1.7}, {"member": "Σ5 (310)[001] symmetric tilt boundary", "r²SCAN": -1.82, "PBEsol": -1.79, "RPBE": -1.67}], "agreement": {"margin": 0.05, "all methods": {"on_each_member's_sign": {"agree": 4, "disagree": 0}, "on_each_pair's_order": {"agree": 5, "disagree": 0, "too_close_to_tell": 1}}, "PBEsol against r²SCAN": {"on_each_member's_sign": {"agree": 4, "disagree": 0}, "on_each_pair's_order": {"agree": 5, "disagree": 0, "too_close_to_tell": 1}, "mean_difference": 0.0775, "mean_absolute_difference_as_percent_of_the_mean_size": 5.3, "mean_absolute_difference_in_changes_between_members_as_percent_of_their_mean_size": 11.2}, "RPBE against r²SCAN": {"on_each_member's_sign": {"agree": 4, "disagree": 0}, "on_each_pair's_order": {"agree": 5, "disagree": 0, "too_close_to_tell": 1}, "mean_difference": 0.158, "mean_absolute_difference_as_percent_of_the_mean_size": 10.7, "mean_absolute_difference_in_changes_between_members_as_percent_of_their_mean_size": 12.2}}}, {"quantity": "change in the ideal work of separation, in eV for each guest, when the boundary is parted into two free faces, with the guest in its lowest form on or just under either face", "methods_and_checks": ["r²SCAN relaxations, from a learned potential's search, with the other methods as single points on those structures, scaled to their own lattices. They're at 0 K, with one guest in a small periodic cell. A guest is kept to its named sort of site, in the bulk too, though it may prefer another. In our tests on 6 cases in conducting compounds, twice the area moved the lowest segregation energy by 0.03 eV on average (3% of the mean size, and at most 0.05 eV), and the change in the work of separation by 0.02 eV on average (2% of the mean size, and at most 0.03 eV). Harder searches on other potentials found a form over 0.05 eV lower, in the bulk or at the boundary, in 1 of 20 random cases, and on the faces in 1 of 20. The wider cells were of NiAl, RuAl and TiN, the searches were in those, ZrN and TaN, and neither had a silicide or an antisite. Too few measurements could be compared to pass or fail our changes to cohesion in conducting compounds. r²SCAN had the right sign for 0 of 2 guests that mechanical tests find to strengthen NiAl's boundaries, or for 2 of 2 with the guest left where the cut finds it. No other compound was checked."], "members": [{"member": "Σ3 (112)[1-10] symmetric tilt boundary", "r²SCAN": -3.76, "PBEsol": -3.54, "RPBE": -3.28}, {"member": "Σ3 (111)[1-10] symmetric tilt boundary", "note": "So its faces are metastable, and the value of a guest that disturbs them is unsure by up to about 0.7 eV.", "r²SCAN": -3.42, "PBEsol": -3.25, "RPBE": -2.98}, {"member": "Σ9 (221)[1-10] symmetric tilt boundary", "r²SCAN": -2.93, "PBEsol": -2.8, "RPBE": -2.6}, {"member": "Σ5 (310)[001] symmetric tilt boundary", "note": "In r²SCAN, on the faces, the cell without the guest is magnetic, which may be an artefact.", "r²SCAN": -2.93, "PBEsol": -2.71, "RPBE": -2.53}], "agreement": {"margin": 0.05, "all methods": {"on_each_member's_sign": {"agree": 4, "disagree": 0}, "on_each_pair's_order": {"agree": 5, "disagree": 0, "too_close_to_tell": 1}}, "PBEsol against r²SCAN": {"on_each_member's_sign": {"agree": 4, "disagree": 0}, "on_each_pair's_order": {"agree": 5, "disagree": 0, "too_close_to_tell": 1}, "mean_difference": 0.185, "mean_absolute_difference_as_percent_of_the_mean_size": 5.7, "mean_absolute_difference_in_changes_between_members_as_percent_of_their_mean_size": 10.7}, "RPBE against r²SCAN": {"on_each_member's_sign": {"agree": 4, "disagree": 0}, "on_each_pair's_order": {"agree": 5, "disagree": 0, "too_close_to_tell": 1}, "mean_difference": 0.413, "mean_absolute_difference_as_percent_of_the_mean_size": 12.7, "mean_absolute_difference_in_changes_between_members_as_percent_of_their_mean_size": 16.4}}}]}